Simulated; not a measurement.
{"formula": "AuF3", "space_group": "R-3c", "property": "phonon spectrum", "method": {"name": "harmonic phonons by finite displacements in r²SCAN", "program": "The DFT code for the forces and phonopy 4.13 for the interpolation, with our own scripts for the force constants and sums", "known_error": "In our tests of r²SCAN on magnetic insulators, mostly with a U, the highest optical frequency at Γ, without any longitudinal shift, was typically 1% from the measured one and at worst 35% (17 crystals), and the entropy, which lacks the spins' part, up to 22% too low (4)."}, "notes": ["The force constants are from frozen waves at 4 distinct wavevectors, on a superlattice that is at least 11 Å across.", "The LO–TO splitting is from Born charges and ε∞ found by perturbation theory with PBEsol+U, on the crystal as relaxed in PBEsol+U, with a U of 2.5 eV on Au, so the longitudinal modes and the highest frequency are less sure than the rest.", "The optical frequencies at Γ are without the shift of the longitudinal modes.", "The sums over the modes are given whether or not the crystal survives to each temperature, and leave out anharmonicity, thermal expansion and the spins' part.", "An instability between the calculated wavevectors could be missed, as could a weak one to a uniform strain.", "The Debye temperature is that of a Debye spectrum with the same mean frequency, and can lie far from the usual one, which rests on the sound waves.", "Wavevectors q are in the reciprocal axes of the conventional cell.", "The values leave out spin–orbit coupling.", "The remaining notes are on the crystal's structure and ground state.", "r²SCAN can choose the wrong magnetic order, or give one to a crystal that really has none."], "caution": "Some of these results are doubtful; see the notes after them.", "values": {"has_imaginary_modes": false, "highest_frequency_cm-1": 532, "optical_frequencies_at_gamma_cm-1": [44, 44, 98, 146, 152, 152, 157, 170, 170, 173, 173, 185, 216, 220, 220, 282, 282, 355, 518, 518, 518], "highest_longitudinal_frequency_at_gamma_cm-1": 532, "frequencies_at_zone_boundary_cm-1": {"q = (0, 1/2, 1)": [50, 50, 57, 76, 105, 116, 128, 131, 136, 140, 140, 171, 173, 177, 178, 231, 233, 249, 269, 286, 323, 516, 517, 517], "q = (1/2, 0, 1/2)": [68, 68, 82, 82, 102, 102, 125, 125, 150, 150, 166, 166, 186, 186, 196, 196, 211, 211, 408, 408, 410, 410, 474, 474], "q = (0, 0, 3/2)": [77, 77, 77, 77, 98, 98, 143, 143, 143, 143, 150, 150, 196, 196, 196, 196, 206, 206, 409, 409, 409, 409, 474, 474]}, "dispersion_cm-1": {"(ζ, 0, 0)": {"ζ = 0": [0, 0, 0, 44, 44, 98, 146, 152, 153, 157, 170, 171, 173, 173, 185, 216, 220, 221, 282, 282, 355, 518, 518, 532], "ζ = 3/8*": [37, 45, 75, 84, 89, 117, 120, 138, 146, 157, 159, 163, 178, 183, 189, 203, 217, 222, 323, 359, 425, 443, 489, 510], "ζ = 3/4*": [33, 64, 81, 95, 95, 107, 119, 136, 141, 150, 160, 163, 174, 189, 192, 202, 211, 234, 293, 404, 408, 453, 457, 522], "ζ = 9/8*": [42, 47, 74, 87, 88, 119, 132, 137, 138, 146, 158, 162, 179, 185, 191, 207, 217, 218, 322, 358, 424, 445, 489, 511], "ζ = 3/2": [50, 50, 57, 76, 105, 116, 128, 131, 136, 140, 140, 171, 173, 177, 178, 231, 233, 249, 269, 286, 323, 516, 517, 517]}, "(ζ, ζ, 0)": {"ζ = 0": [0, 0, 0, 44, 44, 98, 146, 152, 153, 157, 170, 171, 173, 173, 185, 216, 220, 221, 282, 282, 355, 518, 518, 532], "ζ = 1/6*": [15, 41, 51, 81, 81, 113, 127, 140, 153, 157, 163, 164, 175, 188, 189, 203, 208, 228, 294, 351, 410, 463, 496, 521], "ζ = 1/4*": [29, 67, 79, 91, 93, 108, 112, 143, 145, 151, 161, 165, 173, 186, 194, 200, 211, 235, 294, 405, 409, 453, 456, 522], "ζ = 1/3*": [45, 69, 72, 91, 102, 107, 122, 131, 135, 147, 162, 167, 169, 180, 181, 212, 222, 242, 291, 343, 398, 464, 491, 520], "ζ = 1/2": [50, 50, 57, 76, 105, 116, 128, 131, 136, 140, 140, 171, 173, 177, 178, 231, 233, 249, 269, 286, 323, 516, 517, 517]}, "(0, 0, ζ)": {"ζ = 0": [0, 0, 0, 44, 44, 98, 146, 152, 152, 157, 170, 170, 173, 173, 186, 216, 220, 220, 282, 282, 355, 518, 518, 532], "ζ = 3/8": [15, 15, 22, 57, 57, 105, 144, 149, 149, 158, 167, 167, 176, 176, 189, 216, 219, 219, 286, 286, 363, 512, 512, 530], "ζ = 3/4*": [30, 30, 49, 79, 79, 124, 132, 141, 141, 158, 160, 160, 181, 181, 193, 212, 212, 213, 324, 324, 400, 487, 487, 519], "ζ = 9/8*": [56, 56, 75, 87, 87, 117, 137, 137, 139, 153, 153, 155, 188, 188, 200, 205, 205, 211, 364, 364, 438, 452, 452, 501], "ζ = 3/2": [77, 77, 77, 77, 98, 98, 143, 143, 143, 143, 150, 150, 196, 196, 196, 196, 206, 206, 409, 409, 409, 409, 474, 474]}}, "density_of_states": {"bin_width_cm-1": 40, "percent_of_modes": [3, 11, 13, 18, 19, 12, 1, 4, 3, 3, 3, 3, 8, 1]}, "mean_frequency_cm-1": 210, "mean_frequency_by_element_cm-1": {"Au": 151, "F": 230}, "debye_temperature_of_the_mean_frequency_K": 403, "widest_gap_cm-1": 20, "branch_groups": [{"branches": 18, "range_cm-1": [0, 249], "kinetic_energy_percent": {"F": 69, "Au": 31}}, {"branches": 6, "range_cm-1": [269, 532], "kinetic_energy_percent": {"F": 93}}], "zero_point_energy_meV_per_atom": 39.1, "vibrational_free_energy_meV_per_atom": {"50 K": 38, "100 K": 35, "200 K": 17, "298 K": -11, "600 K": -138, "1000 K": -364}, "vibrational_entropy_J_per_K_mol_atoms": {"50 K": 3.8, "100 K": 11.0, "200 K": 22.9, "298 K": 31.4, "600 K": 47.8, "1000 K": 60.3}, "isochoric_heat_capacity_J_per_K_mol_atoms": {"50 K": 6.7, "100 K": 13.9, "200 K": 20.1, "298 K": 22.4, "600 K": 24.2, "1000 K": 24.7}, "isochoric_specific_heat_at_298_K_J_per_g_K": 0.352, "mean_on_site_force_constant_N_per_m": {"Au": 391, "F": 81}, "rms_displacement_along_one_axis_at_298_K_Å": null, "rms_displacement_along_one_axis_at_0_K_Å": null, "rms_displacement_by_axis_at_298_K_Å": null}, "measured": ["Measured on AuF3 (P6122): heat capacity 21.82 cal/(mol K) (298 K).", "Measured on AuF3 (P6122): heat capacity 21.82 cal/(mol K), or 22.82 J/(K·mol of atoms) (298 K).", "Measured on AuF3 (P6122): standard entropy 114.2 J/(mol K) (298 K).", "Measured on AuF3 (P6122): standard entropy 114.3 J/(mol K) (298 K)."], "structure": {"cell": {"a": 5.75, "c": 14.425}, "sites": [["Au", "6b", 0, 0, 0], ["F", "18e", 0.4402, 0, 0.25]], "relaxed_in": "r²SCAN", "starting_structure": "a calculated one from the Alexandria database"}, "ground_state": {"method": "r²SCAN", "program": "dft", "energy_above_hull_meV_per_atom": 115, "magnetic_order": "antiferromagnetic"}, "notes_on_the_results": {"notes": ["No mode is imaginary at the wavevectors that were calculated. Between them the interpolation dips to 8i cm⁻¹ in a few modes, which is probably its own error. Calculated directly at q = (0, 0, 3/8), where it gave 6i, the lowest mode is 15 cm⁻¹.", "The zone's boundary is listed only where a wave doubles the cell. The softest mode there has 82% of its kinetic energy on Au and 18% on F.", "The displacements are unsettled and may be far off, and the sums at 50 to 200 K are less sure than the rest, since they rest on the longest waves, which the interpolation makes too soft.", "The forces are those of its calculated antiferromagnetic order at 0 K.", "The dispersion's lines are in the reciprocal axes of the conventional cell, and run from Γ up to the wave that doubles the primitive cell. A point with * is interpolated, which is least sure for the lowest branches, and can make a real mode imaginary. At ζ = 0 the longitudinal modes have their shift for that direction. Here the interpolation may well make the lowest modes too soft.", "The remaining notes are on the crystal's structure and ground state.", "The crystal lies 115 meV per atom above another structure of this formula, one from the Materials Project in space group P6_122.", "Without a U, the gap in r²SCAN of a compound with moments on an open d shell can be several times too narrow."]}, "run_times": {"this_property": ["r²SCAN single point, 27 runs (spin-polarised): from 8 s (8 atoms, 392 k-points) to 3.8 min (64 atoms, 49 k-points) on 16 vCPUs, summing to 24 min.", "PBEsol+U single point, 14 runs (8 atoms, spin-polarised): from 5 s (50 k-points, light settings) to 22 s (400 k-points) on 4 vCPUs, summing to 2.2 min.", "PBEsol+U search for the lowest filling of the orbitals, 2 runs (8 atoms, spin-polarised, light settings): 3 s (16 k-points) and 3 s (25 k-points) on 4 vCPUs (Intel Xeon).", "PBEsol+U relaxation (8 atoms, 5×5×5 k-mesh, spin-polarised, 6 steps): 16 s on 4 vCPUs (AMD EPYC).", "PBEsol+U single point with band energies (8 atoms, 7×7×7 k-mesh, bands at 176 k-points, spin-polarised): 30 s on 16 vCPUs (Intel Xeon).", "PBEsol+U single point with band energies, 2 runs (8 atoms, 7×7×7 k-mesh, spin-polarised): 16 s (bands at 76 k-points) and 17 s (bands at 91 k-points) on 4 vCPUs (AMD EPYC).", "PBEsol+U DFPT permittivity and Born charges with their ground state (8 atoms, 7×7×7 k-mesh, 12×12×12 k-mesh for the field's response in a reduced basis, spin-polarised): 5.7 min on 32 vCPUs (AMD EPYC).", "phonopy, phonon spectrum and thermal properties from given force constants (8 atoms): 3 s on 4 vCPUs (AMD EPYC).", "phonopy, phonon density of states from given force constants (8 atoms): 3 s on 4 vCPUs (AMD EPYC).", "phonopy, phonon dispersion from given force constants (8 atoms): 2 s on 4 vCPUs (AMD EPYC).", "Together these used 9.8 vCPU-hours."]}}